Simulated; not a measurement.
{"fragment": "CH3O", "formula": "CH3O", "covered_by": "I*, 6 in the cell, or 5.3 a nm²", "face": "Mo(110)", "about": "Part of a network of reactions for the thermal atomic layer deposition of Mo on itself. The slab was cut from the crystal at rev-vdW-DF2's lattice (a = 3.149 Å), and is 6.7 Å thick, with its lowest 50% of atoms held. In rev-vdW-DF2's tests of this slab with Cl, CO and an adatom, a finer k-mesh than the energies' moved an energy of adsorption by up to 0.03 eV (1.5%), a wider cell (where the site was the same) by 0.02 eV (0.8%), and more held layers by 0.02 eV (0.9%), where the percentages are of those energies' mean size. ", "method": "Plane-wave PAW DFT in our DFT code. rev-vdW-DF2 made the structures and vibrations, from starts that learned potentials proposed, and r²SCAN+rVV10, optB88-vdW and RPBE are single points on those structures. optB88-vdW is close kin to rev-vdW-DF2, so their agreement shows little. RPBE has no dispersion, so it binds large fragments too weakly, to the slab and to each other. A star marks what is adsorbed. Energies are electronic, with no zero-point energy unless they say so. PET-MAD ran with D3 dispersion. The slab is Mo64, with its lowest 32 atoms held, in a cell of 1.12 nm² by 22.5 Å, with a dipole correction. Its k-mesh is 2×2 shifted for structures and 3×3 for energies, which are extrapolated from a Gaussian smearing of 0.2 eV. Each energy had a search for lower electronic states. rev-vdW-DF2's also tested for a magnet, and the other methods have spin only where it found one. In a bond or a structure the slab's atoms are marked (s) and the layer's (l), and z is from the slab's highest atom under the layer alone. Atoms count as bonded within 1.22 times the sum of their covalent radii plus 0.1 Å, and hollows of different stacking aren't told apart. Wavenumbers are with the slab held still, so by the reduced mass the stretch of a bond to one of its atoms is too low, by up to about half where that atom is much the lighter. The layer is held still too, so the stretch of a heavy atom's bond to one of its light atoms can be several times too low. The layer's copies are spectators, and whatever the equation names is added to them. Every structure has that same count, which stay whole on the slab but are arranged anew, and its energy is taken against the layer alone, as its own search arranged it, which needn't be the lowest way. What is added can squeeze the spectators into the rest of a small cell, which can cost more than on a wide face at this coverage. Only a metal atom that is added, bare or in a complex, may bond to spectators, and not if one of its ligands is their like. Any other bond to one counts as another species, and so as another step. Whether such a layer would form, or last at a process's temperature, isn't tested here.", "the_layer_alone_in_rev-vdW-DF2": {"copies_by_their_bonds": {"I to 3 Mo": 6}}, "known_errors": ["Against 9 binding energies of H, O and small molecules on Ru, Rh and Ir, derived from measurements, the mean absolute error was 0.33 eV (29% of the mean size) in rev-vdW-DF2, 0.49 (43%) in r²SCAN+rVV10, 0.33 (29%) in optB88-vdW and 0.29 (25%) in RPBE. In rev-vdW-DF2, all of them were too strong. RPBE's error is mostly that of NH₃ and two alkanes, which it binds too weakly or not at all. In rev-vdW-DF2, 7 differences between them of over 0.2 eV (0.61 on average) were 25% off, and 100% had the right sign. So rev-vdW-DF2 missed our pass mark (0.2 eV and 25%, with differences under 50% off and 85% right in sign). Trends between faces are barely tested. No measured case had a halogen, a precursor or a large ligand, or was on Mo or a compound.", "That check is of clean faces. Among spectators only two values were checked, water's binding among O on Ru and CO's barrier to burning among O on Rh (with 0.44 of a layer, against the measured 0.5), and the mean absolute error was 0.18 eV (20% of the mean size) in rev-vdW-DF2, 0.33 (37%) in r²SCAN+rVV10, 0.18 (21%) in optB88-vdW and 0.27 (30%) in RPBE. These are too few for a pass.", "A lower arrangement may exist. A fragment that is no step's reactant has seldom had such a start.", "Of 161 random states and tops on covered faces, a search twice as long from another seed found one lower by over 0.1 eV for 29 (18%), by 1.12 eV at most, and only a higher one for 25. It found one for 1 of the 2 that had none.", "In 14 random cases with no spin in the narrower cells, VASP's r²SCAN+rVV10 gave the saddles' heights over their two ends within 0.008 eV of this program's on average (1.0% of their mean size), and 0.04 eV at worst."], "search": "The learned potential PET-MAD relaxed 72 starts, and then 32 changes to the lowest. Some were set aside, as it bonded to a spectator (11 starts); it broke up (1 start). Another learned potential relaxed the lowest again. DFT relaxed 4 of the proposed structures.", "reaction": "CH4(g) + H2O(g) → CH3O* + 1.5 H2(g)", "its_energy_eV": {"covered": {"rev-vdW-DF2": -0.08, "r²SCAN+rVV10": -0.1, "optB88-vdW": -0.17, "RPBE": 1.03, "range": "1.20 eV, 348% of their mean size (0.09 eV without RPBE)", "signs": "differ, but only by RPBE's"}, "clean": {"rev-vdW-DF2": -0.54, "r²SCAN+rVV10": -0.57, "optB88-vdW": -0.63, "RPBE": 0.31}}, "rise_from_the_clean_face_eV": {"rev-vdW-DF2": 0.45, "r²SCAN+rVV10": 0.46, "optB88-vdW": 0.46, "RPBE": 0.72, "range": "0.27 eV, 52% of their mean size (0.01 eV without RPBE)", "signs": "agree"}, "in_rev-vdW-DF2": {"bonded": "O to 3 Mo", "bonded_on_the_clean_face": "O to 3 Mo", "bonds_to_the_slab_Å": {"O5–Mo(s)": [2.1, 2.23, 2.23]}, "own_bonds_Å": {"C1–H2": 1.1, "C1–H3": 1.1, "C1–H4": 1.1, "C1–O5": 1.44}, "bader_charge_e": -0.62, "bader_charges_e": {"C1": 0.44, "H2": 0.03, "H3": 0.02, "H4": 0.03, "O5": -1.14}, "work_function_eV": {"the_layer_alone": 4.17, "with_it": 3.94}, "wavenumbers_cm-1": "141 161 202 272 321 414 959 1122 1126 1400 1420 1424 2929 3012 3013", "to_the_nearest_spectators_Å": ["H4–I(l) 3.04", "H2–I(l) 3.24", "O5–I(l) 3.32"], "structure_Å": "C1 0.00 0.00 2.81; H2 -0.93 -0.53 3.08; H3 0.85 -0.41 3.37; H4 -0.10 1.07 3.02; O5 0.25 -0.18 1.40; Mo(s) 1.84 0.58 0.03; Mo(s) 0.03 -1.95 0.07; Mo(s) -0.94 0.64 -0.13; I(l) 0.13 4.03 2.33; I(l) -3.95 -1.38 2.25; I(l) 1.50 -3.13 2.23"}, "run_times": ["a search for a fragment's layers with the learned potential PET-MAD (74 atoms): 528 s on 16 vCPUs (AMD EPYC).", "anneals by molecular dynamics, and relaxations with a learned potential, and not DFT (70 atoms): 91 s on one shared H100.", "relaxations with a learned potential, and not DFT, 2 runs (70 to 75 atoms): 1 s each on one shared H100.", "rev-vdW-DF2 relaxation of a slab in our DFT code, 9 runs (70 to 75 atoms): 46 to 356 s each on 16 vCPUs (AMD EPYC, Intel Xeon).", "rev-vdW-DF2 single point on a slab in our DFT code, with a search for lower electronic states, 3 runs (70 to 75 atoms): 26 to 333 s each on 16 vCPUs (AMD EPYC).", "a search for a fragment's poses with the learned potential PET-MAD (69 atoms): 102 s on 16 vCPUs (AMD EPYC).", "a search for a fragment's poses among spectators with the learned potential PET-MAD (75 atoms): 257 s on 16 vCPUs (AMD EPYC).", "r²SCAN+rVV10 single point on a slab in our DFT code, with a search for lower electronic states, 2 runs (70 to 75 atoms): 207 to 218 s each on 16 vCPUs (AMD EPYC, Intel Xeon).", "optB88-vdW single point on a slab in our DFT code, with a search for lower electronic states, 2 runs (70 to 75 atoms): 42 to 251 s each on 16 vCPUs (AMD EPYC, Intel Xeon).", "RPBE single point on a slab in our DFT code, with a search for lower electronic states, 2 runs (70 to 75 atoms): 35 to 53 s each on 16 vCPUs (AMD EPYC).", "rev-vdW-DF2 force constants of an adsorbate by finite differences in our DFT code (75 atoms): 383 s on 16 vCPUs (AMD EPYC)."]}